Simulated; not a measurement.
{"formula": "YMnO3", "space_group": "P6_3cm", "property": "orbital make-up of the electronic states", "method": {"name": "r²SCAN+U (U = 1.7 eV on Mn), with Löwdin's projections of the states", "program": "our DFT code", "known_error": "In our tests on eleven compounds of Cr to Ni, VASP's U, which acts on other orbitals than our DFT code's, gave the d states 1 to 9 points more of the valence edge, in one made the lowest empty state another band's, and moved the d states' centre up by up to 0.4 eV and the anion's p down by up to 0.6 in the five where those were compared, while another choice of orbitals often changes a share by 10 to 60% of itself."}, "notes": ["Our DFT code projects the states on free atoms' orbitals, made orthogonal by Löwdin's method, and our own script averages over energy, so counts and shares are approximate.", "A shell's centre is the mean energy of the middle 80% of its filled states, over all its element's atoms, and its marks are the means around their 10% and 90% points. Its count includes its share of the bonds, so a formally empty shell has one too.", "What a shell has below the lowest energy that is counted, as in the 2s bands of N, O and F, is left out, so its count can be short.", "Energies are from the valence-band top, and states are counted down to −12 eV. A shell may have gaps between its marks, so its centre is a mean and needn't be a level. Weight in a distant band can pull a mark far out, and the centre too.", "The U lowers the filled states of the shell that it acts on and raises the empty ones, so these figures depend on its size.", "The shares of the highest filled and the lowest empty state are means over any states that are degenerate with them. Those within 0.3 eV can differ, since a flatter band nearby can outweigh that state.", "The rest of the states lies in shells that aren't named, such as most elements' outer s, or in no orbital, as between the atoms. Most metals' empty p shells aren't projected on, so their neighbours' counts and shares take in part of that weight.", "The d shell of Y is wide enough to take in part of the neighbours' states, so its weight in the filled states can be too high.", "The remaining notes are on the crystal's structure and ground state.", "In our tests on oxides, the gap in r²SCAN with a U missed measured ones by 0.5 eV on average, and was about as often too wide as too narrow.", "r²SCAN+U can choose the wrong magnetic order, or give one to a crystal that really has none."], "caution": "The crystal's structure or ground state is in some doubt; see the notes after the results.", "values": {"filled_shells": {"Y 4d": {"electrons_per_atom": 1.2, "centre_eV": -3.21, "lower_mark_eV": -4.8, "upper_mark_eV": -1.3}, "Mn 3d": {"electrons_per_atom": 4.9, "centre_eV": -3.15, "lower_mark_eV": -4.9, "upper_mark_eV": -0.7}, "O 2p": {"electrons_per_atom": 5.0, "centre_eV": -2.67, "lower_mark_eV": -4.6, "upper_mark_eV": -0.9}}, "shares_within_0.3_eV_of_the_valence_band_top_percent": {"O 2p": 55, "Mn 3d": 41, "Y 4d": 1, "the rest": 3}, "shares_within_0.3_eV_of_the_conduction_band_bottom_percent": {"Mn 3d": 53, "O 2p": 23, "Y 4d": 3, "the rest": 20}, "shares_of_the_highest_filled_state_percent": {"O 2p": 50, "Mn 3d": 47, "the rest": 3}, "shares_of_the_lowest_empty_state_percent": {"Mn 3d": 56, "O 2p": 18, "Y 4d": 5, "the rest": 21}, "other_spins_edge_below_the_valence_band_top_eV": 0.47, "other_spins_edge_above_the_conduction_band_bottom_eV": 0.61, "top_and_bottom_have_opposite_spins": false}, "structure": {"cell": {"a": 6.138, "c": 11.446}, "sites": [["Y", "2a", 0, 0, 0], ["Y", "4b", "1/3", "2/3", 0.044], ["Mn", "6c", 0.3338, 0, 0.2753], ["O", "2a", 0, 0, 0.2986], ["O", "4b", "1/3", "2/3", 0.2561], ["O", "6c", 0.3066, 0, 0.1122], ["O", "6c", 0.3596, 0, 0.4383]], "relaxed_in": "r²SCAN+U (U = 1.7 eV on Mn)", "starting_structure": "a measured one from the Crystallography Open Database"}, "ground_state": {"method": "r²SCAN+U", "program": "our DFT code", "energy_above_hull_meV_per_atom": 0, "magnetic_order": "ferrimagnetic", "kind_of_order_is_decided_in_this_method": false}, "notes_on_the_results": {"notes": ["The remaining notes are on the crystal's structure and ground state.", "The magnetic order is undecided, since the lowest states are too close to rank with confidence.", "The gap depends on the order: in r²SCAN+U and on the same k-points, another state, with opposed spins and no net moment, has a gap that is 0.06 eV wider.", "The electrons with a U may settle in several states, and this is the lowest that a search found in this cell."]}, "run_times": {"this_property": ["Our DFT code, r²SCAN+U single point with density of states (30 atoms, 75 k-points, 605-point k-mesh for the density of states, spin-polarised): 3.6 min on 16 vCPUs (AMD EPYC)."]}}